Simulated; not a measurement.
{"formula": "C6H4Cl4GaNSTe", "space_group": "P-1", "property": "relaxed structure and formation energy", "method": {"name": "r²SCAN+rVV10", "program": "dft", "known_error": "On molecular and organic crystals with hydrogen in our tests, none with a Hubbard U, it put 14 formation energies 0.1 eV per atom below their measured enthalpies, and made volumes 5% too small, on average. Its competing phases and elements may have used any of our builds. Put on one zero, their energies agreed within 0.13 meV per atom in nine of ten, but about one magnetic run in fifty ended in another state."}, "notes": ["The values with spin–orbit coupling rest on a further run, with no atom moved. All the others leave it out.", "The hull is built from a list of measured and predicted phases of these elements, in the same method. Most of those were relaxed by a learned potential and then loosely by DFT, which in a few left the potential's cell as it was.", "The formation energy leaves out zero-point energy, which matters with so much hydrogen.", "The cohesive energy is relative to free atoms, and not to free molecules.", "An organic compound can lie far above the hull and still keep, since its bonds change only over high barriers.", "The groups are judged by their atoms' distances, and leave out bonds to metals.", "A label such as H1 counts that element's sites, in the structure's order.", "Our list of phases has no other structure of this formula, so none was compared.", "Without spin–orbit coupling, a narrow gap in r²SCAN+rVV10 of a compound of Sb, Te, Hg or Tl can be too wide as well as too narrow."], "structure": {"cell": {"a": 7.654, "b": 9.583, "c": 9.463, "alpha": 116.1, "beta": 97.47, "gamma": 94.62}, "sites": [["N", "2i", 0.0652, 0.1291, 0.1265], ["H", "2i", 0.0211, 0.6, 0.8453], ["H", "2i", 0.0921, 0.6553, 0.389], ["H", "2i", 0.2994, 0.6724, 0.6215], ["H", "2i", 0.3929, 0.4351, 0.6274], ["Ga", "2i", 0.3818, 0.2089, 0.8525], ["C", "2i", 0.0691, 0.4074, 0.2566], ["C", "2i", 0.1226, 0.2674, 0.2536], ["C", "2i", 0.1328, 0.5488, 0.387], ["C", "2i", 0.242, 0.2791, 0.3915], ["C", "2i", 0.2505, 0.5584, 0.5202], ["C", "2i", 0.3037, 0.4264, 0.5241], ["Te", "2i", 0.1431, 0.937, 0.1207], ["S", "2i", 0.3079, 0.1116, 0.386], ["Cl", "2i", 0.1829, 0.3634, 0.873], ["Cl", "2i", 0.25, 0.9688, 0.691], ["Cl", "2i", 0.3938, 0.7338, 0.2454], ["Cl", "2i", 0.4971, 0.2301, 0.0858]], "relaxed_in": "r²SCAN+rVV10", "before_relaxation": {"source": "a measured one from the Crystallography Open Database", "space_group": "P-1", "cell": {"a": 7.73, "b": 9.718, "c": 9.818, "alpha": 116.05, "beta": 99.39, "gamma": 95.52}, "sites": [["N", "2i", 0.068, 0.131, 0.1285], ["H", "2i", 0.0011, 0.5984, 0.8295], ["H", "2i", 0.1042, 0.6354, 0.3875], ["H", "2i", 0.2894, 0.6524, 0.6072], ["H", "2i", 0.3789, 0.4371, 0.6134], ["Ga", "2i", 0.3811, 0.2074, 0.8502], ["C", "2i", 0.0749, 0.4067, 0.2572], ["C", "2i", 0.1263, 0.2681, 0.2541], ["C", "2i", 0.1369, 0.5455, 0.3866], ["C", "2i", 0.2441, 0.282, 0.3919], ["C", "2i", 0.2501, 0.5556, 0.5197], ["C", "2i", 0.304, 0.4278, 0.5243], ["Te", "2i", 0.1487, 0.9462, 0.1275], ["S", "2i", 0.3117, 0.1186, 0.3867], ["Cl", "2i", 0.1909, 0.3586, 0.8642], ["Cl", "2i", 0.2441, 0.9695, 0.6932], ["Cl", "2i", 0.396, 0.7417, 0.2422], ["Cl", "2i", 0.495, 0.2301, 0.0776]]}}, "values": {"formation_energy_eV_per_atom": -0.327, "energy_above_hull_meV_per_atom": 239, "cohesive_energy_eV_per_atom": 4.45, "band_gap_eV": 1.1, "gap_is_direct": false, "least_direct_gap_eV": 1.29, "density_g_per_cm3": 2.51, "volume_Å3_per_atom": 16.96, "magnetic_order": "none", "formation_energy_with_spin_orbit_eV_per_atom": -0.326, "band_gap_with_spin_orbit_eV": 1.09, "least_direct_gap_with_spin_orbit_eV": 1.29, "covalent_groups_of_non_metals_per_formula_unit": {"C6H4NSTe": 1}, "dimensions_of_bonding": 0, "is_polar": false, "nearest_neighbours_Å": {"H–C": 1.08, "N–C": 1.33, "C–C": 1.36, "C–S": 1.7, "N–Te": 1.96, "Ga–Cl": 2.18}, "neighbours": {"N": "1 C at 1.33 Å and 2 Te at 1.96 and 2.45 Å", "H1, H2, H3 and H4": "1 C at 1.08 Å", "Ga": "4 Cl (2 at 2.18, 1 at 2.19 and 1 at 2.20 Å) [GaCl₄ tetrahedron]", "C1, C3, C5 and C6": "1 H at 1.08 Å and 2 C at 1.36 to 1.42 Å (C–C–C 119 to 122°)", "C2": "1 N at 1.33 Å and 2 C at 1.42 and 1.45 Å", "C4": "2 C at 1.40 and 1.45 Å (120° apart) and 1 S at 1.70 Å", "Te": "2 N at 1.96 and 2.45 Å and 1 S at 2.42 Å", "S": "1 C at 1.70 Å and 1 Te at 2.42 Å (C–S–Te 96°)", "Cl1, Cl2, Cl3 and Cl4": "1 Ga at 2.18 to 2.20 Å"}, "lowest_mixture_of_other_formulas": [{"formula": "NH4GaCl4", "space_group": "I4_1/a", "share_of_atoms": 0.556, "formation_energy_eV_per_atom": -1.019, "structure_is_from": "OQMD"}, {"formula": "C", "share_of_atoms": 0.333}, {"formula": "S", "share_of_atoms": 0.056}, {"formula": "Te", "share_of_atoms": 0.056}], "energy_above_that_mixture_meV_per_atom": 239}, "measured": ["Measured at 290 K: a = 7.730 Å, b = 9.718 Å, c = 9.818 Å, α = 116.05°, β = 99.39° and γ = 95.52° (Inorganic Chemistry, 2008; COD 4306551). The relaxed volume is 4.9% smaller. In the measured cell, the relaxed fractional coordinates put every atom but H within 0.12 Å of its measured place, and every H within 0.22 Å. A measured place of H is often rough, above all where it was found with X-rays, which hardly see H and put it too near the atom that it is bonded to.", "Measured: volume 17.83 Å³/atom (290 K, diffraction)."], "notes_on_the_results": {"notes": ["DFT reaches this structure both by itself and after a learned potential has taken the relaxation's first steps. No distortion of lower symmetry was looked for, except any that an order of spins or orbitals brings, so the crystal may be unstable against one.", "Through its 4 Cl, Ga shares no corner. Through its 2 N and 1 S, Te shares an edge with 1 Te. That count leaves out C.", "The strongest bonds, judged by their lengths, form separate C₁₂H₈N₂Te₂S₂ and GaCl₄ groups, and the shortest contact between those is H–Cl at 2.69 Å. Between atoms other than H it is Te–Cl at 3.30 Å.", "The formation energy is relative to N₂ molecules, H₂ molecules, α-Ga, graphite, trigonal Te, orthorhombic S₈ and Cl₂ molecules.", "No moments survive from a start with parallel spins.", "The band gap is indirect, from the zone-boundary point k = (0.5, 0, 0) to the zone-boundary point k = (0, 0.5, 0). The least direct gap lies at a point near k = (0.47, 0.06, 0.07). Here k is in the reciprocal axes of the conventional cell."]}, "run_times": {"relaxation_and_ground_state": ["The learned potential PET-MAD, first guess at the structure, which DFT may not use (36 atoms): 18 s on 4 vCPUs (Intel Xeon).", "r²SCAN+rVV10 single point, 3 runs (36 atoms): from 4 s (12 k-points) to 20 s (18 k-points, spin-polarised) on 16 vCPUs, summing to 44 s.", "r²SCAN+rVV10 relaxation, 4 runs (36 atoms): from 22 s (12 k-points, 9 steps) to 42 s (18 k-points, 15 steps) on 16 vCPUs (AMD EPYC), summing to 1.8 min.", "r²SCAN+rVV10 single point with band energies, 3 runs (36 atoms, 18 k-points): from 10 s (bands at 30 k-points) to 22 s (bands at 77 k-points) on 16 vCPUs (AMD EPYC), summing to 44 s.", "r²SCAN+rVV10+SOC single point with band energies (36 atoms, 12 k-points, bands at 15 k-points): 24 s on 16 vCPUs (AMD EPYC).", "Together these used 60 vCPU-minutes."]}}